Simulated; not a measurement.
{"formula": "GaAl3O6", "space_group": "P-1", "property": "point defect", "of": {"defect": "Ga vacancy"}, "method": {"name": "HSE06 supercell at one k-point, with the atoms relaxed from where r²SCAN left them after a search in PBEsol, and corrected for its size", "program": "VASP 6.6.1, with our DFT code for the band gap and the permittivities, and pydefect 0.10.1 for the correction", "known_error": "This sort of defect wasn't checked systematically, but donors' levels deeper than 0.1 eV were 0.3 eV from measured ones on average, and anion vacancies' 0.5 eV; those tests had no relaxation in the hybrid."}, "notes": ["Charges from +3 to −3 were calculated, in a supercell of 120 atoms whose images lie 10.2 Å apart. There, at one mean-value k-point, away from Γ, VASP relaxed 58 defect structures with PBEsol, and then, with r²SCAN, the best at each charge that the defect held. A relaxation stops, often at its first step in the second functional, once it is predicted to gain under 4 meV more in the first or 8 meV in the second, and that gain is counted. One that runs out of steps may have up to 50 meV left. The size correction (after Kumagai and Oba) uses a static permittivity of 8.2 to 9.6 by axis.", "The remaining notes are on the crystal's structure and ground state.", "The gap in r²SCAN is typically 20 to 30% too narrow, by our tests."], "caution": "Some of these results are doubtful; see the notes after them.", "values": {"stable_charges": null, "transition_levels": null}, "structure": {"cell": {"a": 5.67, "b": 5.864, "c": 6.13, "alpha": 76.17, "beta": 76.28, "gamma": 89.99}, "sites": [["Ga", "2i", 0.2041, 0.2051, 0.181], ["Al", "2i", 0.2035, 0.7043, 0.1822], ["Al", "2i", 0.3173, 0.0799, 0.6822], ["Al", "2i", 0.3179, 0.579, 0.6813], ["O", "2i", 0.1093, 0.3299, 0.6803], ["O", "2i", 0.1165, 0.8329, 0.6678], ["O", "2i", 0.2577, 0.5078, 0.003], ["O", "2i", 0.2586, 0.9907, 0.0034], ["O", "2i", 0.433, 0.6613, 0.3453], ["O", "2i", 0.4389, 0.1643, 0.3518]], "relaxed_in": "r²SCAN", "starting_structure": "an ordered model of a disordered alloy, made by putting other elements into a structure from the Materials Project or the Crystallography Open Database and relaxing it with the learned potential PET-OMat"}, "ground_state": {"method": "r²SCAN", "program": "our DFT code", "energy_above_hull_meV_per_atom": 12, "magnetic_order": "none"}, "notes_on_the_results": {"notes": ["VASP then relaxed the perfect cell and seven of the defect's structures in HSE06, on the same lattice. The perfect cell's atoms moved by up to 0.01 Å, which gained 0.03 eV, and the defect's structures were given the same moves beforehand. The valence-band top is the perfect cell's highest level, moved by r²SCAN's step from its k-point to the true top. The gap of 5.80 eV is HSE06's by our DFT code on r²SCAN's structure, plus the 0.04 eV by which relaxing widened it at the cell's k-point.", "With r²SCAN, VASP also ran the states that are stable or nearly so in a larger supercell, of 240 atoms whose images lie 14.1 Å apart, but not every run there finished and came to rest. So they all keep the first cell's energies.", "Its levels in HSE06 aren't settled, since not every run finished soundly.", "Counting from the valence-band top, the study from r²SCAN's energies, in HSE06's gap of 5.76 eV on r²SCAN's structure, has (+3/+2) at 0.21 eV; (+2/+1) at 1.02 eV; (+1/0) at 1.08 eV; (0/−1) at 1.87 eV; (−1/−2) at 2.30 eV; (−2/−3) at 3.08 eV.", "These further numbers aren't settled. By HSE06's own states, at +3, +2, +1, 0, −2 and −3, (+3/+2) lies 0.57 eV above the valence-band top, (+2/0) lies 1.14 eV above the valence-band top, (0/−2) lies 1.98 eV above the valence-band top and (−2/−3) lies 2.87 eV below the conduction-band bottom."]}, "run_times": {"this_property": ["Our DFT code, r²SCAN single point (20 atoms, 48 k-points): 9 s on 4 vCPUs (Intel Xeon 6975P-C).", "Our DFT code, HSE06 single point with band energies (20 atoms, 36 k-points, bands at 6 k-points): 82 s on 16 vCPUs (AMD EPYC).", "Our DFT code, r²SCAN single point with band energies (20 atoms, 100 k-points, bands at 4 k-points): 10 s on 4 vCPUs (AMD EPYC 9R45).", "Our DFT code, r²SCAN DFPT Γ-point phonons, permittivity and Born charges with their ground state (20 atoms, 48 k-points, further k-points of its own for the field's response): 4 s on one H100 GPU.", "pydefect, finite-size charge corrections, 76 runs: 2 to 4 s each on 4 vCPUs, summing to 3.3 min.", "Its runs, timed or not, include those on the perfect crystal, and the semilocal search for the defect's structures."]}}